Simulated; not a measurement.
{"formula": "Cs2UCl6", "space_group": "P-3m1", "property": "orbital make-up of the electronic states", "method": {"name": "r²SCAN+U (U = 1 eV on uranium), with Löwdin's projections of the states", "program": "dft", "known_error": "We haven't tested it with a U on an f shell, and without a U another choice of orbitals often changes a share by 10 to 60% of itself, and typically moves a centre by 0.1 eV, or by 0.3 for an early metal's d and 0.7 for a metal's p."}, "notes": ["The DFT code projects the states on free atoms' orbitals, made orthogonal by Löwdin's method, and our own script averages over energy, so counts and shares are approximate.", "A shell's centre is the mean energy of the middle 80% of its filled states, over all its element's atoms, and its marks are the means around their 10% and 90% points. Its count includes its share of the bonds, so a formally empty shell has one too.", "Energies are from the valence-band top, and states are counted down to −12 eV, or −17 for Cs 5p, U 6d and Cl 3p. A shell may have gaps between its marks, so its centre is a mean and needn't be a level. Weight in a distant band can pull a mark far out, and the centre too.", "The U lowers the filled states of the shell that it acts on and raises the empty ones, so these figures depend on its size.", "In reality the 5f states of U are much changed by spin–orbit coupling and by correlation, which are left out, so their figures are only a rough guide.", "The shares of the highest filled and the lowest empty state are means over any states that are degenerate with them. Those within 0.3 eV can differ, since a flatter band nearby can outweigh that state.", "The rest of the states lies in shells that aren't named, such as most elements' outer s, or in no orbital, as between the atoms. Most metals' empty p shells aren't projected on, so their neighbours' counts and shares take in part of that weight.", "The empty d shell of Cs isn't projected on, so the other atoms' shares take in part of that weight.", "The d shell of U is wide enough to take in part of the neighbours' states, so its weight in the filled states can be too high.", "These states are calculated without spin–orbit coupling, which would split Cs 5p.", "The remaining notes are on the crystal's structure and ground state.", "The ground state's moments on uranium are the spins alone, without the orbital moments that spin–orbit coupling brings. The real moments on uranium, and their order, may be quite different, or they may vanish.", "In our tests on UO₂, CeO₂ and CeF₃, the gap in r²SCAN+U was about 1 to 3 eV too narrow (against the measured gaps in Chen and Kaltsoyannis, J. Phys. Chem. C 126, 11426, 2022; Lukens et al., Chemical Science, 2023; and Itoh et al., Journal of Luminescence, 2009).", "With spin–orbit coupling a gap in r²SCAN+U is usually too narrow, so it needn't be nearer the real one than the gap without.", "r²SCAN+U can choose the wrong magnetic order, or give one to a crystal that really has none."], "caution": "The crystal's structure or ground state is in some doubt; see the notes after the results.", "values": {"filled_shells": {"Cs 5p": {"electrons_per_atom": 6.0, "centre_eV": -7.31, "lower_mark_eV": -7.4, "upper_mark_eV": -7.2}, "U 6d": {"electrons_per_atom": 2.2, "centre_eV": null, "lower_mark_eV": null, "upper_mark_eV": -2.7}, "U 5f": {"electrons_per_atom": 2.8, "centre_eV": -0.85, "lower_mark_eV": -2.5, "upper_mark_eV": -0.1}, "Cl 3p": {"electrons_per_atom": 5.4, "centre_eV": -2.48, "lower_mark_eV": -3.5, "upper_mark_eV": -1.7}}, "shares_within_0.3_eV_of_the_valence_band_top_percent": {"U 5f": 86, "Cl 3p": 13, "the rest": 1}, "shares_within_0.3_eV_of_the_conduction_band_bottom_percent": {"U 5f": 86, "Cl 3p": 12, "the rest": 2}, "shares_of_the_highest_filled_state_percent": {"U 5f": 81, "Cl 3p": 19, "the rest": 1}, "shares_of_the_lowest_empty_state_percent": {"U 5f": 88, "Cl 3p": 9, "the rest": 3}, "other_spins_edge_below_the_valence_band_top_eV": 1.56, "other_spins_edge_above_the_conduction_band_bottom_eV": 0.92, "top_and_bottom_have_opposite_spins": false}, "structure": {"cell": {"a": 7.533, "c": 6.126}, "sites": [["Cs", "2d", "1/3", "2/3", 0.2669], ["U", "1a", 0, 0, 0], ["Cl", "6i", 0.1673, 0.8327, 0.7597]], "relaxed_in": "r²SCAN+U (U = 1 eV on uranium)", "starting_structure": "a measured one from the Crystallography Open Database"}, "ground_state": {"method": "r²SCAN+U", "program": "dft", "energy_above_hull_meV_per_atom": 0, "magnetic_order": "ferromagnetic", "kind_of_order_is_decided_in_this_method": false}, "notes_on_the_results": {"notes": ["Part of U 6d lies far down, among the s bands, which pull its lower mark down to −14.8 eV, and can pull its centre too, which comes out at −5.40 eV, so neither is given as a value.", "The highest energy at which Cs 5p holds most of the states is −7.22 eV, and the next band begins 3.30 eV above that.", "The remaining notes are on the crystal's structure and ground state.", "The magnetic order is undecided, since the lowest states are too close to rank with confidence.", "The gap depends on the order: in r²SCAN+U and on the same k-points, another state, with opposed spins and no net moment, has a gap that is 0.09 eV wider.", "The electrons with a U may settle in several states, and this is the lowest that a search found in this cell."]}, "run_times": {"this_property": ["r²SCAN+U single point with density of states (9 atoms, 4×4×4 k-mesh, 9×9×9 k-mesh for the density of states, spin-polarised): 20 s on 16 vCPUs (AMD EPYC)."]}}